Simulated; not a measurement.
{"formula": "CsMnSe2", "space_group": "C2/c", "property": "magnetocrystalline anisotropy and orbital moments", "method": {"name": "r²SCAN with spin–orbit coupling, in the projected form, by second variation", "program": "dft", "known_error": "Our tests hardly cover such a crystal, and so don't give its error. r²SCAN has no unique form for spins that can tilt. On 60 random magnets with small cells, in the DFT code but with older PAW data and coarser k-meshes, the spin–orbit part in its multicollinear form, which we trust less, differed from the projected form's by a median of 21%, and had the other sign for 6. In the projected form, second variation came within 10% of self-consistent runs for 56 of the 58 of those that had both."}, "notes": ["The anisotropy is for 0 K, and includes the dipolar energy. We haven't tested the orbital moments against measurements.", "The remaining notes are on the crystal's structure and ground state.", "Without a U, the gap in r²SCAN+rVV10 of a compound with moments on an open d shell can be several times too narrow.", "r²SCAN+rVV10 can choose the wrong magnetic order, or give one to a crystal that really has none."], "caution": "Some of these results are doubtful; see the notes after them.", "values": {"anisotropy_constant_MJ_per_m3": 0.26, "anisotropy_energy_meV_per_magnetic_atom": 0.21, "easy_axis": "[0.04 1 0.04]", "hard_axis": "[−0.07 0 1]", "direction_is_clear_of_the_known_error": null, "orbital_moments_μB": {"spins along [0.04 1 0.04]": {"Mn": 0.03}, "spins along [1 −0.01 0.55]": {"Mn": 0.032}}}, "structure": {"cell": {"a": 6.889, "b": 13.357, "c": 6.249, "beta": 116.54}, "sites": [["Cs", "4e", 0, 0.1426, 0.25], ["Mn", "4e", 0, 0.5006, 0.25], ["Se", "8f", 0.149, 0.3829, 0.0751]], "relaxed_in": "r²SCAN+rVV10", "starting_structure": "a calculated one from the Alexandria database"}, "ground_state": {"method": "r²SCAN+rVV10", "program": "dft", "energy_above_hull_meV_per_atom": 63, "magnetic_order": "antiferromagnetic"}, "notes_on_the_results": {"notes": ["In the calculated order, spins are opposed in all of the Mn–Mn pairs at 3.12 Å. The real crystal's pattern can be another.", "These values may be far off, even in sign, since it is an insulator whose Mn has 4 of one spin's d orbitals, and none of the other's, over 80% full.", "Spin–orbit coupling is added to the collinear state by second variation. In r²SCAN the spin moments within atomic spheres are Mn ±3.49 μB. Without spin–orbit coupling, and on a rough k-mesh, the gap is about 0.5 eV.", "The easiest direction comes out as [0.04 1 0.04]. Spins along [1 −0.01 0.55] cost 0.210 meV per magnetic atom more, and along [−0.07 0 1], the hardest, 0.480. The barrier between the first two is K = 0.261 MJ/m³. In our tests on insulators semilocal functionals have missed by as much as this K, so which direction is easiest is in some doubt. The order has less symmetry than the crystal, and this is for the domain whose spins are reversed by the shortest step along [1 −1 0] and kept by that along [110].", "In meV per magnetic atom, the energy along [1 −0.01 0.55] less that along [0.04 1 0.04] is made of +0.215 from spin–orbit coupling in second variation and −0.006 from the dipolar fields between the atoms (without a sample's shape). Half the change in each element's spin–orbit energy is Cs −0.024, Mn −0.651, Se +0.843. That splits what two elements cause together equally between them, and would add up to the first part if second order were exact.", "Orbital moments are means over a site's atoms, projected on orthogonalised (Löwdin) atomic orbitals, in second variation, and positive where parallel to the atom's spin.", "The elements' parts nearly cancel, so second variation may be far off a self-consistent result.", "The dipolar part is summed over the spin density of the run without spin–orbit coupling. It leaves out each atom's field on itself, taking an atom to be all the points that lie nearest to it. With touching spheres as the atoms, it would be −0.013 meV per magnetic atom, in place of −0.006.", "In its projected form, r²SCAN sees the spin density only along the direction that is being tested, so a tilt of the spins away from that direction has no exchange field.", "The finest k-mesh has 256 points, with a smearing of 0.05 eV. The directions are compared by their free energies at that smearing. The PAW data and the cutoff, of 528 eV, are the defaults of the DFT code.", "The remaining notes are on the crystal's structure and ground state.", "The crystal's relaxation moved far from the starting structure."]}, "run_times": {"this_property": ["r²SCAN single point (16 atoms, 32 k-points, spin-polarised): 16 s on 8 vCPUs (Intel Xeon).", "NumPy and SciPy, dipolar sum over the spin density: 6 s on 8 vCPUs (Intel Xeon).", "r²SCAN single point with force-theorem magnetic anisotropy, continued from the converged state, 2 runs (16 atoms, 32 k-points, spin-polarised): 70 s and 4.2 min (256-point k-mesh for the non-self-consistent bands) on 8 vCPUs (Intel Xeon).", "Together these used 46 vCPU-minutes."]}}